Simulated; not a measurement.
{"formula": "Sr2PbHfO6", "space_group": "P2_1/c", "property": "electric field gradients and quadrupole couplings", "method": {"name": "r²SCAN", "program": "dft", "known_error": "In our tests on 74 crystals, 83 quadrupole couplings of various elements lay typically 10% from the measured ones, and within 25% four times in five, though small ones can be far off."}, "notes": ["The gradients are for atoms at rest. Vzz is the tensor's principal value of largest size. A coupling is the size of eQVzz/h, for the isotope's tabulated quadrupole moment Q (Stone, IAEA, INDC(NDS)-0833, 2021). A site's number counts its element's sites in the structure's order.", "Spin–orbit coupling is left out, which can move the gradients at and beside Pb and Hf. In our tests it moved some heavy elements' by next to nothing, and Bi's in Bi₂Se₃ by over half.", "We haven't compared a gradient at Pb with measurement, so the known error doesn't cover it.", "The remaining notes are on the crystal's structure and ground state.", "The gap in r²SCAN is typically 20 to 30% too narrow, by our tests."], "structure": {"cell": {"a": 5.815, "b": 5.889, "c": 10.097, "beta": 125.15}, "sites": [["Sr", "4e", 0.2581, 0.0376, 0.7495], ["Pb", "2a", 0, 0, 0], ["Hf", "2d", 0.5, 0, 0.5], ["O", "4e", 0.1743, 0.0238, 0.2557], ["O", "4e", 0.257, 0.7049, 0.0418], ["O", "4e", 0.3404, 0.2163, 0.0442]], "relaxed_in": "r²SCAN", "starting_structure": "a calculated one from the Alexandria database"}, "values": {"sites": {"Sr": {"Vzz_1e21_V_per_m2": -4.86, "asymmetry": 0.35, "isotope": "87Sr", "quadrupole_coupling_size_MHz": 35.8, "highest_NQR_line_MHz": 5.91}, "Pb": {"Vzz_1e21_V_per_m2": 2.77, "asymmetry": 0.69}, "Hf": {"Vzz_1e21_V_per_m2": 2.49, "asymmetry": 0.52, "isotope": "177Hf", "quadrupole_coupling_size_MHz": 203, "highest_NQR_line_MHz": 42.3}, "O1": {"Vzz_1e21_V_per_m2": 6.88, "asymmetry": 0.09, "Vzz_axis": "towards a neighbouring Pb", "isotope": "17O", "quadrupole_coupling_size_MHz": 4.26, "highest_NQR_line_MHz": 1.27}, "O2": {"Vzz_1e21_V_per_m2": 6.69, "asymmetry": 0.21, "Vzz_axis": "towards a neighbouring Pb", "isotope": "17O", "quadrupole_coupling_size_MHz": 4.14, "highest_NQR_line_MHz": 1.23}, "O3": {"Vzz_1e21_V_per_m2": 6.76, "asymmetry": 0.22, "Vzz_axis": "towards a neighbouring Pb", "isotope": "17O", "quadrupole_coupling_size_MHz": 4.18, "highest_NQR_line_MHz": 1.24}}}, "ground_state": {"method": "r²SCAN", "program": "dft", "energy_above_hull_meV_per_atom": 6, "magnetic_order": "none"}, "notes_on_the_results": {"notes": ["By Löwdin's projections, O1's p orbital along the axis of Vzz holds 1.55 electrons, and the two across it 1.73 each on average; O2's p orbital along the axis of Vzz holds 1.55 electrons, and the two across it 1.73 each on average; O3's p orbital along the axis of Vzz holds 1.55 electrons, and the two across it 1.73 each on average. These counts move charge from anions to cations, so they compare only between sites with like neighbours, and to about 0.03 electron. In our tests an imbalance of under 0.2 electron followed the gradient poorly."]}, "run_times": {"this_property": ["r²SCAN single point with electric field gradients (20 atoms, 150 k-points): 15 s on 16 vCPUs (Intel Xeon).", "r²SCAN single point (20 atoms, 150 k-points): 26 s on 16 vCPUs (Intel Xeon).", "Together these used 11 vCPU-minutes."]}}